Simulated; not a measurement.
{"formula": "CsRbTiSe2S", "space_group": "C2/m", "property": "relaxed structure and formation energy", "method": {"name": "r²SCAN+rVV10", "program": "dft"}, "notes": ["A learned potential took the relaxation's first steps, and DFT finished it. No distortion of lower symmetry was looked for, except any that an order of spins or orbitals brings, so the crystal may be unstable against one.", "The hull is built from a list of measured and predicted phases of these elements, in the same method. Most of those were relaxed by a learned potential and then loosely by DFT, which in a few left the potential's cell as it was.", "In our tests the cohesive energies of 22 transition metals missed by 0.4 eV per atom on average, and a compound carries its elements' errors in proportion.", "A label such as Se1 counts that element's sites, in the structure's order.", "Our list of phases has no other structure of this formula, so none was compared.", "The gap in r²SCAN+rVV10 is typically 20 to 30% too narrow, by our tests."], "values": {"formation_energy_eV_per_atom": -1.52, "energy_above_hull_meV_per_atom": 32, "cohesive_energy_eV_per_atom": 4.02, "band_gap_eV": 1.52, "gap_is_direct": false, "least_direct_gap_eV": 1.57, "density_g_per_cm3": 3.66, "volume_Å3_per_atom": 34.47, "magnetic_order": "none", "dimensions_of_bonding": 3, "is_polar": false, "nearest_neighbours_Å": {"Ti–S": 2.2, "Ti–Se": 2.33, "Rb–S": 3.31, "Cs–S": 3.56}, "neighbours": {"Cs": "3 S (1 at 3.56 and 2 at 3.67 Å), 6 Se at 3.62 to 4.39 Å and 4 Ti (1 at 4.30, 1 at 4.35 and 2 at 4.43 Å)", "Rb": "2 S at 3.31 and 3.35 Å and 5 Se (1 at 3.43 and 4 at 3.64 Å)", "Ti": "1 S at 2.20 Å and 3 Se (1 at 2.33 and 2 at 2.46 Å) [TiSSe₃ tetrahedron, angles 95 to 113°]", "Se1": "2 Ti at 2.46 Å (85° apart), 2 Rb at 3.64 Å and 4 Cs (2 at 3.92 and 2 at 4.39 Å)", "Se2": "1 Ti at 2.33 Å, 3 Rb (1 at 3.43 and 2 at 3.64 Å) and 2 Cs at 3.62 and 3.66 Å", "S": "1 Ti at 2.20 Å, 2 Rb at 3.31 and 3.35 Å and 3 Cs (1 at 3.56 and 2 at 3.67 Å)"}, "shortest_distances_of_other_pairs_Å": {"Ti–Ti": 3.31}, "lowest_mixture_of_other_formulas": [{"formula": "Cs2TiSe3", "space_group": "Cmcm", "share_of_atoms": 0.5, "formation_energy_eV_per_atom": -1.516, "structure_is_by_analogy": true}, {"formula": "Rb2TiSeS2", "space_group": "Cmcm", "share_of_atoms": 0.5, "formation_energy_eV_per_atom": -1.587, "structure_is_by_analogy": true}], "energy_above_that_mixture_meV_per_atom": 32}, "structure": {"cell": {"a": 13.84, "b": 7.2, "c": 10.095, "beta": 124.66}, "sites": [["Cs", "4i", 0.1979, 0, 0.8274], ["Rb", "4i", 0.4216, 0, 0.6366], ["Ti", "4i", 0.1213, 0, 0.1851], ["Se", "4g", 0, 0.2531, 0], ["Se", "4i", 0.1203, 0, 0.4148], ["S", "4i", 0.2996, 0, 0.24]], "relaxed_in": "r²SCAN+rVV10", "before_relaxation": {"source": "a calculated one from the Open Quantum Materials Database", "space_group": "C2/m", "cell": {"a": 14.201, "b": 7.367, "c": 10.354, "beta": 125.26}, "sites": [["Cs", "4i", 0.1939, 0, 0.8242], ["Rb", "4i", 0.4202, 0, 0.6296], ["Ti", "4i", 0.1203, 0, 0.1811], ["Se", "4g", 0, 0.2497, 0], ["Se", "4i", 0.1221, 0, 0.4092], ["S", "4i", 0.2961, 0, 0.2342]]}}, "notes_on_the_results": {"notes": ["Through its 3 Se and 1 S, Ti shares an edge with 1 Ti. That count leaves out Cs and Rb.", "The formation energy is relative to bcc Cs, bcc Rb, ω-Ti (lower in r²SCAN+rVV10 than its usual form), trigonal Se and orthorhombic S₈.", "No moments survive from a start with parallel spins.", "The band gap is indirect, from a point near k = (0, 0.42, 0) to Γ. The least direct gap lies at a point near k = (0.85, 0, −0.31). Here k is in the reciprocal axes of the conventional cell."], "on_the_method": {"known_error": "On compounds with a large volume per atom in our tests, it missed measured formation enthalpies by 0.06 eV per atom and volumes by 1.7% on average. Its competing phases and elements may have used any of our builds. Put on one zero, their energies agreed within 0.13 meV per atom in nine of ten, but about one magnetic run in fifty ended in another state."}}, "run_times": {"relaxation_and_ground_state": ["The learned potential PET-MAD, first guess at the structure, which DFT may not use (12 atoms): 13 s on 4 vCPUs (Intel Xeon).", "r²SCAN+rVV10 single point (12 atoms, 30 k-points, spin-polarised): 53 s on 4 vCPUs (Intel Xeon).", "r²SCAN+rVV10 single point (12 atoms, 108 k-points): 10 s on 16 vCPUs (Intel Xeon).", "r²SCAN+rVV10 relaxation (12 atoms, 30 k-points, 7 steps): 18 s on 16 vCPUs (Intel Xeon).", "r²SCAN+rVV10 single point with band energies, 2 runs (12 atoms, 30 k-points): 11 s (bands at 40 k-points) and 12 s (bands at 73 k-points) on 16 vCPUs (Intel Xeon).", "r²SCAN+rVV10 single point with band energies (12 atoms, 30 k-points, bands at 11 k-points): 58 s on 4 vCPUs (Intel Xeon).", "Together these used 22 vCPU-minutes."]}}